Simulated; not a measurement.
{"material": "amorphous SiO₂/largely crystalline HfO₂ with an oxide layer of 75% Be and 25% Sr", "family": "dipole layers between amorphous silica and largely crystalline hafnia", "design": {"dopant": "Be", "codopant": "Sr", "share": 25}, "added_cations_1e14_per_cm2": {"Be": 5.44, "Sr": 1.81}, "method": "Learned potentials made this structure. NEP89 quenched the two films, and PET-MAD relaxed them, and then, with every mass set to 25 u, melted the middle of the stack at 5000 K, held it at 3200 K for 4.5 ps, cooled it to 1400 K in 9 ps and then to 100 K, and relaxed it. r²SCAN at 500 eV (PAW, Γ point, dipole correction) then relaxed it for up to 12 steps, towards 0.12 eV/Å. Atoms tagged 0 stayed where the potentials put them, and those tagged 2 moved as one body. The undoped stacks' and crystalline oxides' values were calculated beforehand in the DFT code, with the same PAW files. A threshold shift is the vacuum step of a blank, which is the same stack with a layer of HfO₂, less this stack's.", "check_against_measurements": "This method missed its check: for six elements, differences between mean shifts were 0.32 V off, where 0.25 was allowed and predicting no change gives 0.44. That supports a large change's direction, and not its size. The other quantities are unchecked. No measured shift was compared for Be. Measured with Sr alone, in other stacks: the most negative of five caps of unknown dose (Kirsch et al., Applied Physics Letters, 2008), whose shifts were 0.25 to 0.6 V in size (Sivasubramani et al., VLSI Symposium 2007).", "limits": "There is no silicon channel, gate metal or fixed charge, and the layer was put at the interface by hand. The potentials have no explicit long-range electrostatics. PET-MAD's energies favour large dipoles more than r²SCAN's do, so it probably exaggerates differences between layers. The slab's free faces can set its gap. The melt's height is fixed by an assumed volume for each oxide, which the added thickness mostly repeats.", "note": "This is one small glass. Its step scatters from glass to glass by 0.6 to 1.2 V, depending on the layer, so only the mean of many is a prediction. A state's shares are as the DFT code divides it among the atoms, and another division would give other shares.", "zero_of_the_shifts": "The blank only adds HfO₂ to HfO₂, which should shift nothing, yet its vacuum step lies 0.26 ± 0.05 V from that of the stack with no layer, for an unknown cause. So the zero of these shifts is unsure by about that much, and those from the blank were mostly more negative than the measured ones.", "threshold_shift_of_all_cells_V": {"mean": -0.321, "standard_error": 0.072, "cells": 128, "mean_from_the_stack_with_no_layer": -0.056}, "r2SCAN": {"vacuum_step_hafnia_less_silica_eV": -1.738, "slab_gap_eV": 4.215, "highest_filled_state_shares": {"O": 0.96, "Si": 0.03, "Hf": 0.01, "Sr": 0.0, "Be": 0.0}, "lowest_empty_state_shares": {"O": 0.39, "Si": 0.0, "Hf": 0.61, "Sr": 0.0, "Be": 0.0}, "threshold_shift_V": 0.763, "largest_force_left_eV_per_angstrom": 0.102, "dopants": {"Be": {"effective_coordination_number": 3.26, "oxygen_bond_angstrom": 1.59, "share_of_its_oxygens_on_Si": 0.18, "share_of_its_oxygens_on_Hf": 0.94}, "Sr": {"effective_coordination_number": 4.98, "oxygen_bond_angstrom": 2.555, "share_of_its_oxygens_on_Si": 0.6, "share_of_its_oxygens_on_Hf": 0.7}}, "Si_O_Si_bridges": 43, "oxygens_on_one_Si": 10, "O_O_bonds": 0}, "structure_from_the_learned_potentials": {"cell_angstrom": [10.5, 10.5, 28.0], "elements": "O O O O O O Si O Si Si Si O O O O O Si Si Si O O O O O O Si Si Si O O O Si O O O O Si O O O O Si O O O O Si Si O O Si Si O O Si O O O O O Si Si Si Si O O O Si O O O Si O O Hf O O Hf O Hf O O O Hf O Hf O O O O Hf O Hf Hf Hf Hf O O O O O O Hf O O O Hf O Hf O O O O Hf O O Hf Hf O O O Hf O O Hf O Hf O O O Hf Hf O O O Hf Hf O O O O Hf O O Sr O Be O Be O O O O Sr Be O Be Be O Be", "tags": "1011100110110100010100100110001000010111100100001000111100111110010101012111221222212211122121112112112221111211222212122112211221112212211122211111111111111111", "positions_angstrom": [[7.99, 2.615, 9.954], [5.072, 6.774, 6.562], [5.978, 5.876, 9.898], [8.128, 4.504, 11.863], [0.138, 8.991, 12.636], [7.881, 7.636, 6.225], [1.552, 8.604, 6.568], [6.396, 8.462, 10.912], [4.413, 5.449, 9.778], [4.148, 9.952, 6.4], [7.009, 9.908, 11.315], [3.687, 6.637, 10.562], [2.979, 3.093, 6.47], [3.937, 2.198, 12.436], [3.766, 5.393, 8.292], [9.77, 1.144, 8.657], [4.413, 2.364, 6.701], [3.901, 8.783, 13.998], [8.202, 1.289, 9.061], [4.258, 3.974, 10.439], [1.189, 4.68, 8.051], [5.832, 3.13, 6.393], [2.318, 8.721, 11.208], [2.469, 7.542, 7.432], [9.342, 5.638, 5.504], [2.203, 7.099, 10.968], [4.218, 0.657, 11.957], [9.357, 4.074, 5.951], [6.7, 7.83, 8.417], [0.802, 9.751, 7.431], [1.194, 6.743, 9.751], [0.252, 5.694, 8.912], [4.373, 0.968, 5.853], [9.897, 6.681, 7.912], [2.63, 5.498, 5.969], [8.294, 6.854, 10.517], [3.447, 0.871, 8.854], [8.72, 2.074, 12.504], [0.432, 9.843, 9.986], [6.262, 2.908, 11.924], [9.662, 6.174, 12.774], [7.42, 2.819, 6.673], [1.883, 1.278, 8.671], [4.699, 4.846, 12.781], [0.444, 3.66, 5.863], [4.423, 2.023, 8.289], [1.805, 4.212, 6.595], [0.62, 0.262, 8.67], [5.789, 0.3, 11.869], [3.784, 10.035, 7.993], [9.432, 7.019, 6.372], [6.34, 7.835, 6.839], [3.643, 10.126, 13.095], [9.96, 4.976, 10.136], [6.841, 7.252, 9.922], [4.131, 5.843, 15.04], [8.34, 2.939, 5.265], [7.462, 1.465, 7.606], [6.067, 3.822, 15.762], [3.653, 0.561, 10.435], [4.769, 3.502, 11.909], [9.096, 5.698, 11.334], [5.105, 6.071, 13.753], [3.541, 6.37, 7.017], [8.438, 3.956, 7.349], [7.664, 0.048, 9.956], [2.795, 9.296, 5.695], [7.808, 2.964, 11.511], [5.598, 9.187, 6.275], [8.05, 9.842, 12.572], [0.24, 7.899, 5.828], [1.055, 9.706, 11.476], [7.652, 3.047, 20.717], [0.932, 0.707, 12.128], [2.148, 6.397, 18.66], [0.994, 8.018, 18.34], [7.651, 10.048, 20.718], [3.813, 1.294, 21.214], [0.226, 10.095, 17.272], [1.148, 6.543, 22.309], [7.695, 1.296, 22.674], [10.18, 6.545, 20.915], [10.179, 3.044, 20.918], [0.635, 7.194, 13.823], [2.442, 4.793, 22.686], [1.148, 3.043, 22.31], [3.158, 9.888, 17.082], [4.799, 7.636, 13.255], [1.252, 6.175, 15.393], [7.695, 4.795, 22.672], [6.402, 3.042, 22.304], [3.455, 8.302, 19.143], [9.065, 4.794, 21.202], [2.351, 3.086, 18.543], [4.981, 5.107, 16.863], [7.482, 9.854, 18.599], [0.002, 1.293, 22.73], [6.262, 8.194, 19.005], [1.656, 2.282, 16.429], [5.256, 1.292, 22.735], [0.952, 4.758, 18.286], [8.836, 8.286, 19.054], [1.148, 10.042, 22.31], [0.001, 4.794, 22.732], [2.402, 6.546, 20.728], [4.358, 1.508, 15.799], [10.391, 1.556, 16.893], [3.719, 1.452, 19.022], [7.693, 3.125, 18.571], [10.178, 10.043, 20.919], [9.795, 1.063, 15.029], [6.409, 4.803, 18.395], [4.926, 10.043, 20.922], [6.402, 6.542, 22.303], [2.443, 1.296, 22.687], [5.255, 8.292, 22.735], [4.752, 8.389, 17.603], [9.065, 1.294, 21.202], [5.59, 10.282, 17.84], [2.4, 3.048, 20.727], [7.653, 6.547, 20.717], [7.489, 6.543, 18.555], [3.623, 3.576, 16.957], [2.443, 8.295, 22.684], [3.815, 8.293, 21.213], [9.099, 6.26, 17.223], [9.84, 8.22, 16.996], [5.255, 4.793, 22.735], [7.694, 8.294, 22.672], [9.732, 8.13, 15.032], [1.867, 9.967, 18.563], [9.715, 0.45, 13.165], [0.001, 8.292, 22.732], [4.926, 3.043, 20.922], [3.512, 4.835, 19.114], [6.402, 10.042, 22.304], [9.066, 8.293, 21.202], [3.378, 6.745, 17.096], [8.528, 1.215, 18.874], [6.068, 6.895, 16.928], [4.927, 6.542, 20.921], [3.813, 4.793, 21.214], [2.4, 10.049, 20.728], [8.848, 4.806, 19.158], [7.299, 8.392, 14.559], [2.558, 8.104, 14.572], [4.17, 0.016, 16.066], [8.068, 9.231, 16.817], [2.737, 6.653, 15.496], [9.219, 3.324, 17.16], [6.669, 6.112, 14.077], [1.79, 6.442, 12.353], [1.073, 1.444, 18.74], [8.217, 4.453, 14.559], [5.496, 2.504, 16.318], [6.086, 2.192, 17.754], [9.848, 4.862, 17.879], [3.129, 2.424, 16.053], [4.825, 9.265, 15.316], [5.025, 1.168, 18.252]]}, "structure_after_r2SCAN": {"cell_angstrom": [10.5, 10.5, 28.0], "elements": "O O O O O O Si O Si Si Si O O O O O Si Si Si O O O O O O Si Si Si O O O Si O O O O Si O O O O Si O O O O Si Si O O Si Si O O Si O O O O O Si Si Si Si O O O Si O O O Si O O Hf O O Hf O Hf O O O Hf O Hf O O O O Hf O Hf Hf Hf Hf O O O O O O Hf O O O Hf O Hf O O O O Hf O O Hf Hf O O O Hf O O Hf O Hf O O O Hf Hf O O O Hf Hf O O O O Hf O O Sr O Be O Be O O O O Sr Be O Be Be O Be", "tags": "1011100110110100010100100110001000010111100100001000111100111110010101012111221222212211122121112112112221111211222212122112211221112212211122211111111111111111", "positions_angstrom": [[7.93, 2.634, 9.9], [5.072, 6.774, 6.562], [5.943, 5.878, 9.904], [8.04, 4.495, 11.795], [0.042, 8.954, 12.533], [7.881, 7.636, 6.225], [1.552, 8.604, 6.568], [6.336, 8.457, 10.893], [4.388, 5.429, 9.781], [4.148, 9.952, 6.4], [6.945, 9.908, 11.278], [3.635, 6.572, 10.6], [2.979, 3.093, 6.47], [3.876, 2.195, 12.404], [3.766, 5.393, 8.292], [9.77, 1.144, 8.657], [4.413, 2.364, 6.701], [3.711, 8.781, 13.895], [8.202, 1.289, 9.061], [4.255, 3.925, 10.376], [1.189, 4.68, 8.051], [5.832, 3.13, 6.393], [2.292, 8.691, 11.223], [2.469, 7.542, 7.432], [9.342, 5.638, 5.504], [2.156, 7.072, 10.977], [4.16, 0.657, 11.94], [9.357, 4.074, 5.951], [6.7, 7.83, 8.417], [0.802, 9.751, 7.431], [1.178, 6.754, 9.732], [0.252, 5.694, 8.912], [4.373, 0.968, 5.853], [9.897, 6.681, 7.912], [2.63, 5.498, 5.969], [8.263, 6.858, 10.487], [3.447, 0.871, 8.854], [8.686, 2.035, 12.386], [0.432, 9.836, 9.971], [6.212, 2.88, 11.919], [9.529, 6.136, 12.756], [7.42, 2.819, 6.673], [1.883, 1.278, 8.671], [4.595, 4.834, 12.704], [0.444, 3.66, 5.863], [4.423, 2.023, 8.289], [1.805, 4.212, 6.595], [0.62, 0.262, 8.67], [5.727, 0.269, 11.889], [3.784, 10.035, 7.993], [9.432, 7.019, 6.372], [6.34, 7.835, 6.839], [3.512, 10.151, 13.042], [9.945, 4.974, 10.127], [6.805, 7.248, 9.914], [3.881, 5.868, 14.897], [8.34, 2.939, 5.265], [7.462, 1.465, 7.606], [5.785, 3.87, 15.647], [3.634, 0.538, 10.419], [4.718, 3.48, 11.867], [9.029, 5.674, 11.291], [4.923, 6.084, 13.666], [3.541, 6.37, 7.017], [8.438, 3.956, 7.349], [7.62, 0.056, 9.94], [2.795, 9.296, 5.695], [7.748, 2.952, 11.46], [5.598, 9.187, 6.275], [7.989, 9.825, 12.518], [0.24, 7.899, 5.828], [1.03, 9.687, 11.461], [7.279, 3.116, 20.493], [0.918, 0.667, 12.153], [1.798, 6.447, 18.428], [0.674, 8.077, 18.156], [7.279, 10.117, 20.494], [3.44, 1.362, 20.99], [-0.103, 10.157, 17.137], [0.775, 6.611, 22.086], [7.323, 1.364, 22.45], [9.807, 6.613, 20.692], [9.806, 3.113, 20.694], [0.446, 7.216, 13.745], [2.07, 4.862, 22.462], [0.776, 3.111, 22.086], [2.827, 9.945, 16.861], [4.615, 7.647, 13.152], [1.008, 6.243, 15.371], [7.322, 4.863, 22.449], [6.03, 3.11, 22.08], [3.113, 8.382, 18.929], [8.693, 4.862, 20.978], [1.993, 3.145, 18.314], [4.656, 5.132, 16.754], [7.142, 9.938, 18.373], [-0.371, 1.361, 22.506], [5.936, 8.28, 18.803], [1.323, 2.324, 16.297], [4.883, 1.36, 22.511], [0.599, 4.808, 18.094], [8.492, 8.352, 18.838], [0.776, 10.11, 22.086], [-0.372, 4.862, 22.508], [2.029, 6.615, 20.504], [4.044, 1.548, 15.622], [10.035, 1.617, 16.8], [3.34, 1.473, 18.803], [7.337, 3.21, 18.352], [9.805, 10.111, 20.695], [9.557, 1.092, 14.934], [6.064, 4.875, 18.274], [4.554, 10.111, 20.698], [6.029, 6.61, 22.079], [2.07, 1.365, 22.463], [4.882, 8.36, 22.511], [4.444, 8.44, 17.407], [8.693, 1.362, 20.978], [5.257, 10.357, 17.63], [2.028, 3.116, 20.503], [7.28, 6.615, 20.493], [7.161, 6.622, 18.338], [3.29, 3.618, 16.739], [2.07, 8.364, 22.46], [3.442, 8.361, 20.989], [8.775, 6.322, 16.995], [9.547, 8.293, 16.827], [4.882, 4.861, 22.511], [7.322, 8.363, 22.448], [9.522, 8.254, 14.863], [1.565, 10.044, 18.361], [9.634, 0.422, 13.107], [-0.372, 8.36, 22.508], [4.554, 3.111, 20.698], [3.173, 4.896, 18.882], [6.03, 10.11, 22.08], [8.693, 8.361, 20.978], [3.11, 6.795, 16.934], [8.211, 1.295, 18.626], [5.765, 6.925, 16.762], [4.554, 6.61, 20.697], [3.44, 4.861, 20.99], [2.028, 10.117, 20.504], [8.506, 4.881, 18.937], [7.064, 8.438, 14.403], [2.356, 8.127, 14.455], [3.89, 0.055, 15.9], [7.762, 9.306, 16.614], [2.509, 6.69, 15.375], [8.865, 3.42, 16.937], [6.479, 6.148, 14.01], [1.665, 6.421, 12.338], [0.709, 1.522, 18.592], [8.028, 4.501, 14.531], [5.161, 2.559, 16.149], [5.701, 2.268, 17.618], [9.504, 4.929, 17.669], [2.791, 2.451, 15.864], [4.599, 9.273, 15.225], [4.655, 1.216, 18.048]]}, "run_times": ["melt and quench of 2 cells with the learned potential PET-MAD, 64 runs (160 atoms): 2,404 to 5,234 s each on 4 vCPUs (AMD EPYC, Intel Xeon).", "r²SCAN relaxation, 128 runs (160 atoms): 104 to 851 s each on 16 vCPUs (AMD EPYC, Intel Xeon).", "HSE06 single point, 4 runs (160 atoms): 372 to 573 s each on 16 vCPUs (AMD EPYC, Intel Xeon)."]}